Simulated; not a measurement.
{"formula": "SrGa2GeO6", "space_group": "C2/c", "property": "band gap under pressure", "method": {"name": "r²SCAN, from cells of slightly less and more volume with the shape and atoms relaxed, at 0 K", "program": "dft", "known_error": "In our tests of r²SCAN on nine mostly stiff crystals without moments, the gap's dE/d ln V was on average 1.0 eV from the measured one and its dE/dP 7 meV per GPa, though a soft crystal's error per GPa can be many times that."}, "notes": ["The remaining notes are on the crystal's structure and ground state.", "The gap in r²SCAN is typically 20 to 30% too narrow, by our tests."], "caution": "Some of these results are doubtful; see the notes after them.", "structure": {"cell": {"a": 11.063, "b": 9.209, "c": 6.373, "beta": 119.35}, "sites": [["Sr", "4e", 0, 0.1897, 0.25], ["Ga", "8f", 0.2007, 0.4432, 0.1574], ["Ge", "4e", 0, 0.8164, 0.25], ["O", "8f", 0.1065, 0.0767, 0.6799], ["O", "8f", 0.1064, 0.2736, 0.0155], ["O", "8f", 0.1655, 0.4298, 0.4138]], "relaxed_in": "r²SCAN", "starting_structure": "a calculated one from the Alexandria database"}, "values": {"gap_slope_with_pressure_meV_per_GPa": 15.4, "gap_slope_with_log_volume_eV": -0.99, "least_direct_gap_slope_with_log_volume_eV": -0.64, "hydrostatic_bulk_modulus_GPa": 63.9}, "ground_state": {"method": "r²SCAN", "program": "dft", "energy_above_hull_meV_per_atom": 84, "band_gap_eV": 3.13, "magnetic_order": "none"}, "notes_on_the_results": {"notes": ["With 2% less and more volume (steps of 0.02 in ln V), and the shape and atoms relaxed, the pressure changes by +1.33 and −1.22 GPa, which is a bulk modulus of 63.9 GPa. Each 1% of volume changes a by 0.51%, b by 0.40% and c by 0.23%, and the angles too.", "The r²SCAN gap changes by +21 meV when squeezed and by −19 meV when stretched, so dE/d ln V is −0.99 eV and dE/dP is 15.4 meV per GPa.", "The least direct gap changes by +12 meV when squeezed and by −14 meV when stretched, so its dE/d ln V is −0.64 eV and its dE/dP is 10.1 meV per GPa.", "A small strain leads to a lower energy, so the structure may be unstable, and these results are for it with its symmetry kept.", "A slope of under 1 eV in the volume is within the method's error, so even its sign is unsure."]}, "run_times": {"this_property": ["r²SCAN relaxation in a fixed cell, 9 runs (20 atoms, 147 k-points): from 14 s (2 steps) to 31 s (5 steps) on 16 vCPUs (AMD EPYC), summing to 2.9 min.", "r²SCAN single point with band energies, 3 runs (20 atoms, bands at 61 k-points): from 9 s (32 k-points) to 10 s (36 k-points) on 16 vCPUs (AMD EPYC), summing to 28 s.", "Together these used 54 vCPU-minutes."]}}